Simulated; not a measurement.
{"formula": "La3PuS4", "space_group": "C2/m", "property": "plasma frequency and Fermi velocity", "method": {"name": "r²SCAN", "program": "The DFT code and BoltzTraP2 26.3.1", "known_error": "In our tests on 28 metals, its plasma frequencies missed the measured ones by 13% in the median and were mostly too high, most of all in the magnets Fe and FeSn, at 1.7 and 2.6 times the measured."}, "notes": ["BoltzTraP2 interpolated the bands from 2944 irreducible k-points. The sums over the Fermi surface are at 300 K, without spin–orbit coupling. The plasma frequency is Drude's, unscreened. All electrons are taken to have one mean free path λ, which isn't calculated. Correlations that make electrons heavier are left out.", "In reality an actinide's 5f bands are much changed by spin–orbit coupling and by correlation, which are left out, so these figures are only a rough guide wherever those bands reach the Fermi level.", "These are the figures of the magnetic order that is given, and can change much with that order.", "The remaining notes are on the crystal's structure and ground state.", "A partly filled 5f shell has several states in r²SCAN, and a calculation can end in one that is up to 0.1 eV per atom above the lowest, with another gap and another ranking of the magnetic orders. In our tests, r²SCAN's volumes for metals with moments on plutonium ran from 6% too small to 10% too large.", "The ground state's moments on plutonium are the spins alone, without the orbital moments that spin–orbit coupling brings. The real moments on plutonium, and their order, may be quite different, and in many such metals they vanish.", "DFT can miss strong correlation in the 5f bands of plutonium, so the real states at the Fermi level may be quite different.", "r²SCAN can give a metal moments that are too large, or that the real one lacks, and can choose the wrong order."], "structure": {"cell": {"a": 13.695, "b": 4.119, "c": 7.154, "beta": 100.06}, "sites": [["La", "2a", 0, 0, 0], ["La", "4i", 0.2517, 0, 0.75], ["Pu", "2d", 0, 0.5, 0.5], ["S", "4i", 0.1204, 0, 0.3807], ["S", "4i", 0.3761, 0, 0.1321]], "relaxed_in": "r²SCAN", "starting_structure": "a guess, made by putting other elements into another crystal's structure, and relaxing or resizing it with learned potentials"}, "values": {"plasma_frequency_eV": 2.69, "rms_fermi_velocity_1e5_m_per_s": 3.44, "resistivity_times_mean_free_path_1e-16_ohm_m2": 27.7, "lowest_plasma_frequency_eV": 1.9, "highest_plasma_frequency_eV": 3.1, "resistivity_times_mean_free_path_along_best_axis_1e-16_ohm_m2": 22.2, "resistivity_times_mean_free_path_along_worst_axis_1e-16_ohm_m2": 48.4}, "ground_state": {"method": "r²SCAN", "program": "dft", "energy_above_hull_meV_per_atom": 6, "magnetic_order": "antiferromagnetic"}, "notes_on_the_results": {"notes": ["The plasma frequency is 3.10 eV at 16° from [10−1], 2.90 along b and 1.90 at 20° from [101], with a root mean square of 2.69. On their own k-mesh, these sums have 0.58 states per eV and atom at the Fermi level.", "The resistivity times λ is 22.2 × 10⁻¹⁶ Ω m² at 14° from [10−1], 23.4 along b and 48.4 at 21° from [101], with a harmonic mean of 27.7."]}, "run_times": {"this_property": ["r²SCAN single point with band energies, 14 runs (16 atoms, 240 k-points, spin-polarised): from 36 s (bands at 62 k-points) to 14 min (bands at 565 k-points) on 16 vCPUs, summing to 56 min.", "BoltzTraP2, band interpolation and Boltzmann transport, 5 runs (16 atoms, 20 bands): from 3 s (62 irreducible k-points) to 60 s (2,944 irreducible k-points) on 4 vCPUs (AMD EPYC), summing to 81 s.", "Together these used 15 vCPU-hours."]}}